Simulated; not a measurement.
{"formula": "Sn3Bi3Sb", "space_group": "P-1", "property": "electric field gradients and quadrupole couplings", "method": {"name": "r²SCAN+rVV10", "program": "dft", "known_error": "In our tests on 74 crystals, 83 quadrupole couplings of various elements lay typically 10% from the measured ones, and within 25% four times in five, though small ones can be far off."}, "notes": ["Spin–orbit coupling is left out, which can move the gradients at and beside Sn, Bi and Sb. In our tests it moved some heavy elements' by next to nothing, and Bi's in Bi₂Se₃ by over half."], "caution": "Some of these results are doubtful; see the notes after them.", "values": {"sites": null}, "structure": {"cell": {"a": 7.01, "b": 6.986, "c": 9.345, "alpha": 90.04, "beta": 107.01, "gamma": 101.52}, "sites": [["Sn", "2i", 0.0476, 0.0994, 0.288], ["Sn", "2i", 0.1575, 0.5247, 0.4176], ["Sn", "2i", 0.3779, 0.1841, 0.1364], ["Bi", "2i", 0.2534, 0.7556, 0.9972], ["Bi", "2i", 0.3135, 0.945, 0.5728], ["Bi", "2i", 0.4665, 0.3964, 0.7097], ["Sb", "2i", 0.1051, 0.3155, 0.8537]], "relaxed_in": "r²SCAN+rVV10", "starting_structure": "a calculated one from the Alexandria database"}, "ground_state": {"method": "r²SCAN+rVV10", "program": "dft", "energy_above_hull_meV_per_atom": 67, "magnetic_order": "none"}, "notes_on_the_results": {"notes": ["The gradients are for atoms at rest. Vzz is the tensor's principal value of largest size, in 10²¹ V/m², and η its asymmetry. C_Q is the size of eQVzz/h, for ²⁰⁹Bi, which has spin 9/2 and Q = −422 mb (arXiv:2503.19488). A site's number counts its element's sites in the structure's order. None is given as a value, since a gradient at Bi didn't settle.", "At Bi1, Vzz = −5.30 towards a neighbouring Sn and η = 0.35, so ²⁰⁹Bi has C_Q = 54.1 MHz and its highest NQR line at 8.93 MHz. A coarser mesh of k-points changes it by 23%.", "At Bi2, Vzz = −11.9 towards a neighbouring Sn and η = 0.46, so ²⁰⁹Bi has C_Q = 121 MHz and its highest NQR line at 19.9 MHz. A coarser mesh of k-points changes it by 8%.", "The gradient at Bi3 didn't settle, since its Vzz of about +5.71 changes by 1.53 on a coarser mesh of k-points.", "By Löwdin's projections, Bi1's p orbital along the axis of Vzz holds 1.04 electrons, and the two across it 1.02 each on average; Bi2's p orbital along the axis of Vzz holds 1.07 electrons, and the two across it 1.03 each on average. These counts move charge from anions to cations, so they compare only between sites with like neighbours, and to about 0.03 electron. In our tests an imbalance of under 0.2 electron followed the gradient poorly.", "Vzz at other sites: Sn1 −3.25 (with η = 0.82, so of unsure sign), Sn2 +5.75, Sn3 +7.04, Sb −6.63.", "At another element's site that isn't called unsure, a coarser mesh of k-points may change the gradient by up to a quarter, or by 0.04 × 10²¹ V/m² where it is small.", "The remaining notes are on the crystal's structure and ground state.", "The crystal's relaxation moved far from the starting structure."]}, "run_times": {"this_property": ["r²SCAN+rVV10 single point with electric field gradients, 2 runs (14 atoms, 800 eV cutoff): 2.0 min (245 k-points) and 5.2 min (486 k-points) on 16 vCPUs (Intel Xeon).", "r²SCAN+rVV10 single point (14 atoms, 245 k-points): 78 s on 16 vCPUs (Intel Xeon).", "Together these used 2.3 vCPU-hours."]}}